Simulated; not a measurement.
{"formula": "NbSb2", "space_group": "C2/m", "property": "orbital make-up of the electronic states", "method": {"name": "r²SCAN, with Löwdin's projections of the states", "program": "our DFT code", "known_error": "In our tests on 61 crystals, our DFT code and VASP agreed within 0.05 eV on a centre and 1 point on a share nine times in ten, but another choice of orbitals often changes a share by 10 to 60% of itself, and typically moves a centre by 0.1 eV, or by 0.3 for an early metal's d and 0.7 for a metal's p."}, "notes": ["Our DFT code projects the states on free atoms' orbitals, made orthogonal by Löwdin's method, and our own script averages over energy, so counts and shares are approximate.", "A shell's centre is the mean energy of the middle 80% of its filled states, over all its element's atoms, and its marks are the means around their 10% and 90% points. Its count includes its share of the bonds, so a formally empty shell has one too.", "Energies are from the Fermi level, and states are counted down to −17 eV. A shell may have gaps between its marks, so its centre is a mean and needn't be a level. Weight in a distant band can pull a mark far out, and the centre too.", "Densities of states are of both spins, and are converged to about 5%, except beside narrow peaks and in dips. Those at the Fermi level are averaged over about 0.1 eV, so beside a steep edge they take in its tail.", "The rest of the states lies in shells that aren't named, such as most elements' outer s, or in no orbital, as between the atoms. Most metals' empty p shells aren't projected on, so their neighbours' counts and shares take in part of that weight.", "These states are calculated without spin–orbit coupling, which would split Sb 5p."], "caution": "The crystal's structure or ground state is in some doubt; see the notes after the results.", "structure": {"cell": {"a": 10.283, "b": 3.678, "c": 8.402, "beta": 120.08}, "sites": [["Nb", "4i", 0.1519, 0, 0.1907], ["Sb", "4i", 0.1489, 0, 0.5354], ["Sb", "4i", 0.4047, 0, 0.1093]], "relaxed_in": "r²SCAN", "starting_structure": "a measured one from the Crystallography Open Database"}, "values": {"filled_shells": {"Nb 4d": {"electrons_per_atom": 4.5, "centre_eV": -2.21, "lower_mark_eV": -6.5, "upper_mark_eV": -0.7}, "Sb 5s": {"electrons_per_atom": 1.6, "centre_eV": -9.48, "lower_mark_eV": -11.6, "upper_mark_eV": -5.0}, "Sb 5p": {"electrons_per_atom": 3.3, "centre_eV": -3.15, "lower_mark_eV": -6.8, "upper_mark_eV": -1.1}}, "states_at_the_fermi_level_per_eV_per_atom": 0.12, "mean_states_per_eV_per_atom_in_ranges_from_the_fermi_level": {"−1.5 to 0 eV": 0.62, "−0.3 to 0 eV": 0.17, "0 to 0.3 eV": 0.13, "0 to 1.5 eV": 0.46}, "shares_at_the_fermi_level_percent": {"Nb 4d": 69, "Sb 5p": 26, "Sb 5s": 3, "the rest": 2}, "states_at_the_fermi_level_per_eV_per_atom_of_its_element": {"Nb 4d": 0.25, "Sb 5s": 0.006, "Sb 5p": 0.047}}, "ground_state": {"method": "r²SCAN", "program": "our DFT code", "energy_above_hull_meV_per_atom": 0, "magnetic_order": "none"}, "notes_on_the_results": {"notes": ["Within 1.5 eV of the Fermi level the density of states, per eV and atom and averaged over about 0.1 eV, is highest (1.15) at the lower end of that range. Within 1.5 eV of the Fermi level it is lowest (0.10) at +0.05 eV.", "The remaining notes are on the crystal's structure and ground state.", "Learned potentials relaxed some other structures of this formula and put them higher, and DFT didn't calculate them, so one may still be lower."]}, "run_times": {"this_property": ["Our DFT code, r²SCAN single point with density of states (6 atoms, 11×11×11 k-mesh, 20×20×20 k-mesh for the density of states): 46 s on 16 vCPUs (AMD EPYC)."]}}